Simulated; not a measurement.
{"formula": "Y4GeSb2Te", "space_group": "P2/m", "property": "Mössbauer parameters", "of": {"nucleus": "121Sb"}, "method": {"name": "r²SCAN+rVV10", "program": "dft", "known_error": "In our tests its isomer shifts missed 16 measured ones by 0.5 mm/s on average, and its quadrupole couplings missed 83 measured ones of various elements, three of them Sb's, by 10% in the median."}, "notes": ["The parameters are for atoms at rest. Velocities are for the γ ray of 37.13 keV. The coupling is eQVzz, for the ground level's tabulated quadrupole moment Q of −543 mb (Stone, IAEA, INDC(NDS)-0833, 2021). A site's number counts its element's sites in the structure's order.", "The isomer shift is against InSb, from the density at the nucleus by a straight line that is fitted to the measured shifts of 16 sites. In our tests that line put InSb itself at +0.47 mm/s, and not at zero. How well it ranks similar crystals hasn't been tested.", "Spin–orbit coupling is left out, which can move the gradients at and beside Sb and Te. In our tests it moved some heavy elements' by next to nothing, and Bi's in Bi₂Se₃ by over half.", "Where the asymmetry is near 1, the signs and Vzz's axis say little."], "caution": "Some of these results are doubtful; see the notes after them.", "structure": {"cell": {"a": 7.457, "b": 4.31, "c": 7.486, "beta": 109.26}, "sites": [["Y", "2m", 0.2476, 0, 0.7653], ["Y", "2n", 0.2389, 0.5, 0.2345], ["Ge", "1a", 0, 0, 0], ["Sb", "1e", 0.5, 0.5, 0], ["Sb", "1g", 0.5, 0, 0.5], ["Te", "1f", 0, 0.5, 0.5]], "relaxed_in": "r²SCAN+rVV10", "starting_structure": "a calculated one from the Alexandria database"}, "values": {"sites": {"Sb1": {"isomer_shift_mm_per_s": 1.51, "quadrupole_coupling_mm_per_s": 0.73, "Vzz_1e21_V_per_m2": 1.65, "asymmetry": 0.99}, "Sb2": {"isomer_shift_mm_per_s": 1.37, "quadrupole_coupling_mm_per_s": -1.0, "Vzz_1e21_V_per_m2": 2.27, "asymmetry": 0.28, "Vzz_axis": "at 77° to its shortest bond (to Y)"}}, "mean_isomer_shift_mm_per_s": 1.44}, "ground_state": {"method": "r²SCAN+rVV10", "program": "dft", "energy_above_hull_meV_per_atom": 33, "magnetic_order": "none"}, "notes_on_the_results": {"notes": ["At Sb1, a coarser mesh of k-points changes the quadrupole coupling by 0.06 mm/s.", "At Sb1 the asymmetry is so near 1 that the quadrupole coupling and Vzz have no sign.", "At Sb2, a coarser mesh of k-points changes the quadrupole coupling by 0.08 mm/s.", "By Löwdin's projections, Sb1's valence shell holds 1.50 s and 3.99 p electrons, of which the p orbital along the axis of Vzz holds 1.33 electrons, and the two across it 1.33 each on average; Sb2's valence shell holds 1.55 s and 4.00 p electrons, of which the p orbital along the axis of Vzz holds 1.33 electrons, and the two across it 1.33 each on average. These counts move charge from anions to cations, so they compare only between sites with like neighbours, and to about 0.03 electron. In our tests an imbalance of under 0.2 electron followed the gradient poorly. In a few test crystals an s electron was worth about −19 mm/s of shift, and a p electron +1."]}, "run_times": {"this_property": ["r²SCAN+rVV10 single point with electric field gradients, 2 runs (8 atoms): 21 s (864 k-points) and 39 s (1,760 k-points) on 16 vCPUs (AMD EPYC).", "r²SCAN+rVV10 single point (8 atoms, 384 k-points): 15 s on 16 vCPUs (AMD EPYC).", "Together these used 20 vCPU-minutes."]}}